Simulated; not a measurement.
{"series": "A free film of antipolar orthorhombic (Pbca) Hf0.5Zr0.5O2 with (100) faces, 6 layers of cations thick, at its crystal's own lattice, with n × (O replaced by NH) on each face of the cell", "what_changes": "the number n", "about": "These values are gathered from the members' own records, and the series may have further members that aren't given here. A pair of members is compared in the methods that have both. The methods disagree on it if two put it in opposite orders, each by more than any stated margin, and it's otherwise too close to tell if one is within that margin. Signs are counted likewise. A percentage is null where the mean size is within the margin. Agreement between methods doesn't show that they're right.", "quantities": [{"quantity": "the mean surface energy of its two faces, against free NH3 and H2O at 0 K, in J/m²", "methods_and_checks": ["Single points, in VASP unless another code is named, on r²SCAN+rVV10 structures that the learned potential PET-MAD searched, at 0 K with static nuclei. One-shot HSE06 is HSE06's energy and levels on r²SCAN+rVV10's orbitals, without self-consistency. It hasn't been checked against measurements. A search with twice the effort, from another seed, found a lower form, by over 0.02 J/m², in 3 of 34 films with an ending or moved ions that keep their phase. The largest gain was 0.09 J/m², or 8% of their mean surface energy. The records give the forms so found, but a film with no such start may have missed as much."], "members": [{"member": "n = 1", "note": "The bare film that its change counts from is only metastable, 0.36 J/m² over one that has left the phase, in r²SCAN+rVV10.", "r²SCAN+rVV10": 2.949, "r²SCAN": 2.688, "PBEsol": 2.575, "LDA": 2.886, "one-shot HSE06": 2.516, "HSE06": 2.515}, {"member": "n = 2", "note": "The bare film that its change counts from is only metastable, 0.36 J/m² over one that has left the phase, in r²SCAN+rVV10.", "r²SCAN+rVV10": 3.328, "r²SCAN": 3.115, "PBEsol": 2.776, "LDA": 2.967, "one-shot HSE06": 2.843, "HSE06": 2.837}], "agreement": {"margin": 0.02, "all methods": {"on_each_member's_sign": {"agree": 2, "disagree": 0}, "on_each_pair's_order": {"agree": 1, "disagree": 0}}, "r²SCAN against r²SCAN+rVV10": {"on_each_member's_sign": {"agree": 2, "disagree": 0}, "on_each_pair's_order": {"agree": 1, "disagree": 0}, "mean_difference": -0.237, "mean_absolute_difference_as_percent_of_the_mean_size": 7.6, "mean_absolute_difference_in_changes_between_members_as_percent_of_their_mean_size": 12.7}, "PBEsol against r²SCAN+rVV10": {"on_each_member's_sign": {"agree": 2, "disagree": 0}, "on_each_pair's_order": {"agree": 1, "disagree": 0}, "mean_difference": -0.463, "mean_absolute_difference_as_percent_of_the_mean_size": 14.8, "mean_absolute_difference_in_changes_between_members_as_percent_of_their_mean_size": 47.0}, "LDA against r²SCAN+rVV10": {"on_each_member's_sign": {"agree": 2, "disagree": 0}, "on_each_pair's_order": {"agree": 1, "disagree": 0}, "mean_difference": -0.212, "mean_absolute_difference_as_percent_of_the_mean_size": 6.8, "mean_absolute_difference_in_changes_between_members_as_percent_of_their_mean_size": 78.6}, "one-shot HSE06 against r²SCAN+rVV10": {"on_each_member's_sign": {"agree": 2, "disagree": 0}, "on_each_pair's_order": {"agree": 1, "disagree": 0}, "mean_difference": -0.459, "mean_absolute_difference_as_percent_of_the_mean_size": 14.6, "mean_absolute_difference_in_changes_between_members_as_percent_of_their_mean_size": 13.7}, "HSE06 against r²SCAN+rVV10": {"on_each_member's_sign": {"agree": 2, "disagree": 0}, "on_each_pair's_order": {"agree": 1, "disagree": 0}, "mean_difference": -0.462, "mean_absolute_difference_as_percent_of_the_mean_size": 14.7, "mean_absolute_difference_in_changes_between_members_as_percent_of_their_mean_size": 15.0}}}, {"quantity": "the film's energy over the compound's usual crystal, against free NH3 and H2O at 0 K, in meV per cation", "methods_and_checks": ["Single points, in VASP unless another code is named, on r²SCAN+rVV10 structures that the learned potential PET-MAD searched, at 0 K with static nuclei. One-shot HSE06 is HSE06's energy and levels on r²SCAN+rVV10's orbitals, without self-consistency. It hasn't been checked against measurements. A search with twice the effort, from another seed, found a lower form, by over 0.02 J/m², in 3 of 34 films with an ending or moved ions that keep their phase. The largest gain was 0.09 J/m², or 8% of their mean surface energy. The records give the forms so found, but a film with no such start may have missed as much."], "members": [{"member": "n = 1", "note": "The bare film that its change counts from is only metastable, 0.36 J/m² over one that has left the phase, in r²SCAN+rVV10.", "r²SCAN+rVV10": 835.4, "r²SCAN": 782.5, "PBEsol": 751.2, "LDA": 823.3, "one-shot HSE06": 748.9, "HSE06": 749.4}, {"member": "n = 2", "note": "The bare film that its change counts from is only metastable, 0.36 J/m² over one that has left the phase, in r²SCAN+rVV10.", "r²SCAN+rVV10": 939.9, "r²SCAN": 900.5, "PBEsol": 806.9, "LDA": 845.6, "one-shot HSE06": 839.2, "HSE06": 838.2}], "agreement": {"margin": 3.0, "all methods": {"on_each_member's_sign": {"agree": 2, "disagree": 0}, "on_each_pair's_order": {"agree": 1, "disagree": 0}}, "r²SCAN against r²SCAN+rVV10": {"on_each_member's_sign": {"agree": 2, "disagree": 0}, "on_each_pair's_order": {"agree": 1, "disagree": 0}, "mean_difference": -46.1, "mean_absolute_difference_as_percent_of_the_mean_size": 5.2, "mean_absolute_difference_in_changes_between_members_as_percent_of_their_mean_size": 12.9}, "PBEsol against r²SCAN+rVV10": {"on_each_member's_sign": {"agree": 2, "disagree": 0}, "on_each_pair's_order": {"agree": 1, "disagree": 0}, "mean_difference": -109.0, "mean_absolute_difference_as_percent_of_the_mean_size": 12.2, "mean_absolute_difference_in_changes_between_members_as_percent_of_their_mean_size": 46.7}, "LDA against r²SCAN+rVV10": {"on_each_member's_sign": {"agree": 2, "disagree": 0}, "on_each_pair's_order": {"agree": 1, "disagree": 0}, "mean_difference": -53.2, "mean_absolute_difference_as_percent_of_the_mean_size": 6.0, "mean_absolute_difference_in_changes_between_members_as_percent_of_their_mean_size": 78.7}, "one-shot HSE06 against r²SCAN+rVV10": {"on_each_member's_sign": {"agree": 2, "disagree": 0}, "on_each_pair's_order": {"agree": 1, "disagree": 0}, "mean_difference": -93.6, "mean_absolute_difference_as_percent_of_the_mean_size": 10.5, "mean_absolute_difference_in_changes_between_members_as_percent_of_their_mean_size": 13.6}, "HSE06 against r²SCAN+rVV10": {"on_each_member's_sign": {"agree": 2, "disagree": 0}, "on_each_pair's_order": {"agree": 1, "disagree": 0}, "mean_difference": -93.8, "mean_absolute_difference_as_percent_of_the_mean_size": 10.6, "mean_absolute_difference_in_changes_between_members_as_percent_of_their_mean_size": 15.0}}}, {"quantity": "the film's gap, in eV", "methods_and_checks": ["Single points, in VASP unless another code is named, on r²SCAN+rVV10 structures that the learned potential PET-MAD searched, at 0 K with static nuclei. One-shot HSE06 is HSE06's energy and levels on r²SCAN+rVV10's orbitals, without self-consistency. The crystals' ionisation energies in HSE06, one-shot or self-consistent, against 9 from photoemission on oxides and GaN: 7% off on average (our mark is 10%), and 3 are too large in size; the changes between them are 71% off (mark 50%), and 24 of 27 go the right way. This missed our marks. A search with twice the effort, from another seed, found a lower form, by over 0.02 J/m², in 3 of 34 films with an ending or moved ions that keep their phase. The largest gain was 0.09 J/m², or 8% of their mean surface energy. The records give the forms so found, but a film with no such start may have missed as much. With hydrogen on the faces, the levels depend on which of several nearly tied arrangements is lowest. In 33 of our first 94 watered films with several forms, those within 0.1 eV of each other differed by over 0.5 eV in the vacuum's step, and by up to 1.9 eV, or 30% of an ionisation energy. One-shot gaps are wider than self-consistent ones by 10% in TiO2, 32% in CeO2, and within 5% of them in our other compounds that had both."], "members": [{"member": "n = 1", "note": "The bare film that its change counts from is only metastable, 0.36 J/m² over one that has left the phase, in r²SCAN+rVV10.", "r²SCAN+rVV10": 3.15, "one-shot HSE06": 4.14, "HSE06": 4.05}, {"member": "n = 2", "note": "The bare film that its change counts from is only metastable, 0.36 J/m² over one that has left the phase, in r²SCAN+rVV10.", "r²SCAN+rVV10": 3.73, "one-shot HSE06": 4.71, "HSE06": 4.65}], "agreement": {"margin": 0.05, "all methods": {"on_each_member's_sign": {"agree": 2, "disagree": 0}, "on_each_pair's_order": {"agree": 1, "disagree": 0}}, "one-shot HSE06 against r²SCAN+rVV10": {"on_each_member's_sign": {"agree": 2, "disagree": 0}, "on_each_pair's_order": {"agree": 1, "disagree": 0}, "mean_difference": 0.985, "mean_absolute_difference_as_percent_of_the_mean_size": 28.6, "mean_absolute_difference_in_changes_between_members_as_percent_of_their_mean_size": 1.7}, "HSE06 against r²SCAN+rVV10": {"on_each_member's_sign": {"agree": 2, "disagree": 0}, "on_each_pair's_order": {"agree": 1, "disagree": 0}, "mean_difference": 0.91, "mean_absolute_difference_as_percent_of_the_mean_size": 26.5, "mean_absolute_difference_in_changes_between_members_as_percent_of_their_mean_size": 3.4}}}, {"quantity": "the crystal's ionisation energy through the film's faces, as their mean, in eV", "methods_and_checks": ["Single points, in VASP unless another code is named, on r²SCAN+rVV10 structures that the learned potential PET-MAD searched, at 0 K with static nuclei. One-shot HSE06 is HSE06's energy and levels on r²SCAN+rVV10's orbitals, without self-consistency. The crystals' ionisation energies in HSE06, one-shot or self-consistent, against 9 from photoemission on oxides and GaN: 7% off on average (our mark is 10%), and 3 are too large in size; the changes between them are 71% off (mark 50%), and 24 of 27 go the right way. This missed our marks. A search with twice the effort, from another seed, found a lower form, by over 0.02 J/m², in 3 of 34 films with an ending or moved ions that keep their phase. The largest gain was 0.09 J/m², or 8% of their mean surface energy. The records give the forms so found, but a film with no such start may have missed as much. With hydrogen on the faces, the levels depend on which of several nearly tied arrangements is lowest. In 33 of our first 94 watered films with several forms, those within 0.1 eV of each other differed by over 0.5 eV in the vacuum's step, and by up to 1.9 eV, or 30% of an ionisation energy. One-shot gaps are wider than self-consistent ones by 10% in TiO2, 32% in CeO2, and within 5% of them in our other compounds that had both."], "members": [{"member": "n = 1", "note": "The bare film that its change counts from is only metastable, 0.36 J/m² over one that has left the phase, in r²SCAN+rVV10.", "r²SCAN+rVV10": 7.0, "one-shot HSE06": 7.76, "HSE06": 7.74}, {"member": "n = 2", "note": "The bare film that its change counts from is only metastable, 0.36 J/m² over one that has left the phase, in r²SCAN+rVV10.", "r²SCAN+rVV10": 6.3, "one-shot HSE06": 7.06, "HSE06": 6.98}], "agreement": {"margin": 0.05, "all methods": {"on_each_member's_sign": {"agree": 2, "disagree": 0}, "on_each_pair's_order": {"agree": 1, "disagree": 0}}, "one-shot HSE06 against r²SCAN+rVV10": {"on_each_member's_sign": {"agree": 2, "disagree": 0}, "on_each_pair's_order": {"agree": 1, "disagree": 0}, "mean_difference": 0.76, "mean_absolute_difference_as_percent_of_the_mean_size": 11.4, "mean_absolute_difference_in_changes_between_members_as_percent_of_their_mean_size": 0.0}, "HSE06 against r²SCAN+rVV10": {"on_each_member's_sign": {"agree": 2, "disagree": 0}, "on_each_pair's_order": {"agree": 1, "disagree": 0}, "mean_difference": 0.71, "mean_absolute_difference_as_percent_of_the_mean_size": 10.7, "mean_absolute_difference_in_changes_between_members_as_percent_of_their_mean_size": 8.6}}}, {"quantity": "the energy of the change from the bare film, against free NH3 and H2O at 0 K, in eV for each (O replaced by NH)", "methods_and_checks": ["Single points, in VASP unless another code is named, on r²SCAN+rVV10 structures that the learned potential PET-MAD searched, at 0 K with static nuclei. One-shot HSE06 is HSE06's energy and levels on r²SCAN+rVV10's orbitals, without self-consistency. It hasn't been checked against measurements. A search with twice the effort, from another seed, found a lower form, by over 0.02 J/m², in 3 of 34 films with an ending or moved ions that keep their phase. The largest gain was 0.09 J/m², or 8% of their mean surface energy. The records give the forms so found, but a film with no such start may have missed as much."], "members": [{"member": "n = 1", "note": "The bare film that its change counts from is only metastable, 0.36 J/m² over one that has left the phase, in r²SCAN+rVV10.", "r²SCAN+rVV10": 1.184, "r²SCAN": 1.163, "PBEsol": 1.233, "LDA": 1.383, "one-shot HSE06": 1.105, "HSE06": 1.113}, {"member": "n = 2", "note": "The bare film that its change counts from is only metastable, 0.36 J/m² over one that has left the phase, in r²SCAN+rVV10.", "r²SCAN+rVV10": 0.906, "r²SCAN": 0.936, "PBEsol": 0.784, "LDA": 0.758, "one-shot HSE06": 0.823, "HSE06": 0.823}], "agreement": {"margin": 0.03, "all methods": {"on_each_member's_sign": {"agree": 2, "disagree": 0}, "on_each_pair's_order": {"agree": 1, "disagree": 0}}, "r²SCAN against r²SCAN+rVV10": {"on_each_member's_sign": {"agree": 2, "disagree": 0}, "on_each_pair's_order": {"agree": 1, "disagree": 0}, "mean_difference": 0.0045, "mean_absolute_difference_as_percent_of_the_mean_size": 2.4, "mean_absolute_difference_in_changes_between_members_as_percent_of_their_mean_size": 18.3}, "PBEsol against r²SCAN+rVV10": {"on_each_member's_sign": {"agree": 2, "disagree": 0}, "on_each_pair's_order": {"agree": 1, "disagree": 0}, "mean_difference": -0.0365, "mean_absolute_difference_as_percent_of_the_mean_size": 8.2, "mean_absolute_difference_in_changes_between_members_as_percent_of_their_mean_size": 61.5}, "LDA against r²SCAN+rVV10": {"on_each_member's_sign": {"agree": 2, "disagree": 0}, "on_each_pair's_order": {"agree": 1, "disagree": 0}, "mean_difference": 0.0255, "mean_absolute_difference_as_percent_of_the_mean_size": 16.6, "mean_absolute_difference_in_changes_between_members_as_percent_of_their_mean_size": 124.8}, "one-shot HSE06 against r²SCAN+rVV10": {"on_each_member's_sign": {"agree": 2, "disagree": 0}, "on_each_pair's_order": {"agree": 1, "disagree": 0}, "mean_difference": -0.081, "mean_absolute_difference_as_percent_of_the_mean_size": 7.8, "mean_absolute_difference_in_changes_between_members_as_percent_of_their_mean_size": 1.4}, "HSE06 against r²SCAN+rVV10": {"on_each_member's_sign": {"agree": 2, "disagree": 0}, "on_each_pair's_order": {"agree": 1, "disagree": 0}, "mean_difference": -0.077, "mean_absolute_difference_as_percent_of_the_mean_size": 7.4, "mean_absolute_difference_in_changes_between_members_as_percent_of_their_mean_size": 4.3}}}, {"quantity": "the mean surface stress, in N/m", "methods_and_checks": ["Single points, in VASP unless another code is named, on r²SCAN+rVV10 structures that the learned potential PET-MAD searched, at 0 K with static nuclei. One-shot HSE06 is HSE06's energy and levels on r²SCAN+rVV10's orbitals, without self-consistency. It hasn't been checked against measurements. A search with twice the effort, from another seed, found a lower form, by over 0.02 J/m², in 3 of 34 films with an ending or moved ions that keep their phase. The largest gain was 0.09 J/m², or 8% of their mean surface energy. The records give the forms so found, but a film with no such start may have missed as much."], "members": [{"member": "n = 1", "note": "The bare film that its change counts from is only metastable, 0.36 J/m² over one that has left the phase, in r²SCAN+rVV10.", "r²SCAN+rVV10": 3.29}, {"member": "n = 2", "note": "The bare film that its change counts from is only metastable, 0.36 J/m² over one that has left the phase, in r²SCAN+rVV10.", "r²SCAN+rVV10": -3.37}]}]}